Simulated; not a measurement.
{"formula": "Sc3Fe2RhGe3", "space_group": "Amm2", "property": "orbital make-up of the electronic states", "method": {"name": "r²SCAN, with Löwdin's projections of the states", "program": "our DFT code", "known_error": "In our tests on 61 crystals, our DFT code and VASP agreed within 0.05 eV on a centre and 1 point on a share nine times in ten, but another choice of orbitals often changes a share by 10 to 60% of itself, and typically moves a centre by 0.1 eV, or by 0.3 for an early metal's d and 0.7 for a metal's p."}, "notes": ["Our DFT code projects the states on free atoms' orbitals, made orthogonal by Löwdin's method, and our own script averages over energy, so counts and shares are approximate.", "A shell's centre is the mean energy of the middle 80% of its filled states, over all its element's atoms, and its marks are the means around their 10% and 90% points. Its count includes its share of the bonds, so a formally empty shell has one too.", "Energies are from the Fermi level, and states are counted down to −12 eV, or −17 for Sc 3d, Ge 4s and Ge 4p. A shell may have gaps between its marks, so its centre is a mean and needn't be a level. Weight in a distant band can pull a mark far out, and the centre too.", "Densities of states are of both spins, and are converged to about 5%, except beside narrow peaks and in dips. Those at the Fermi level are averaged over about 0.1 eV, so beside a steep edge they take in its tail.", "The rest of the states lies in shells that aren't named, such as most elements' outer s, or in no orbital, as between the atoms. Most metals' empty p shells aren't projected on, so their neighbours' counts and shares take in part of that weight.", "The d shell of Sc is wide enough to take in part of the neighbours' states, so its weight in the filled states and at the Fermi level can be too high.", "The remaining notes are on the crystal's structure and ground state.", "r²SCAN puts the magnetic metals Cr, Fe and Co too low in energy beside many of their compounds, so one that has been made can seem unstable, most of all where that element is among its competing phases.", "r²SCAN can give a metal moments that are too large, or that the real one lacks, and can choose the wrong order."], "caution": "The crystal's structure or ground state is in some doubt; see the notes after the results.", "structure": {"cell": {"a": 3.813, "b": 11.516, "c": 6.661}, "sites": [["Sc", "2a", 0, 0, 0], ["Sc", "4d", 0, 0.2086, 0.3537], ["Fe", "4e", 0.5, 0.1225, 0.6907], ["Rh", "2b", 0.5, 0, 0.3284], ["Ge", "2a", 0, 0, 0.5782], ["Ge", "4e", 0.5, 0.1689, 0.0635]], "relaxed_in": "r²SCAN", "starting_structure": "a calculated one from the Open Quantum Materials Database"}, "values": {"filled_shells": {"Sc 3d": {"electrons_per_atom": 1.9, "centre_eV": -2.04, "lower_mark_eV": -6.2, "upper_mark_eV": -0.4}, "Fe 3d": {"electrons_per_atom": 6.7, "centre_eV": -2.36, "lower_mark_eV": -4.0, "upper_mark_eV": -0.5}, "Rh 4d": {"electrons_per_atom": 8.4, "centre_eV": -2.62, "lower_mark_eV": -4.4, "upper_mark_eV": -1.0}, "Ge 4s": {"electrons_per_atom": 1.4, "centre_eV": -9.15, "lower_mark_eV": -10.2, "upper_mark_eV": -5.9}, "Ge 4p": {"electrons_per_atom": 3.3, "centre_eV": -2.99, "lower_mark_eV": -5.0, "upper_mark_eV": -0.9}}, "states_at_the_fermi_level_per_eV_per_atom": 0.42, "mean_states_per_eV_per_atom_in_ranges_from_the_fermi_level": {"−1.5 to 0 eV": 0.81, "−0.3 to 0 eV": 0.56, "0 to 0.3 eV": 0.47, "0 to 1.5 eV": 0.61}, "shares_at_the_fermi_level_percent": {"Fe 3d": 38, "Sc 3d": 30, "Ge 4p": 14, "Rh 4d": 11, "Ge 4s": 1, "the rest": 6}, "states_at_the_fermi_level_per_eV_per_atom_of_its_element": {"Sc 3d": 0.37, "Fe 3d": 0.72, "Rh 4d": 0.41, "Ge 4s": 0.011, "Ge 4p": 0.18}}, "ground_state": {"method": "r²SCAN", "program": "our DFT code", "energy_above_hull_meV_per_atom": 34, "magnetic_order": "antiferromagnetic"}, "notes_on_the_results": {"notes": ["Within 1.5 eV of the Fermi level the density of states, per eV and atom and averaged over about 0.1 eV, is highest (1.06) at −1.30 eV. Within 1.5 eV of the Fermi level it is lowest (0.40) at +0.60 eV.", "The remaining notes are on the crystal's structure and ground state.", "Against the structure on which the magnetic orders were first compared, the lowest one's relaxation strains the crystal by up to 1.8% and shifts atoms by up to 0.12 Å."]}, "run_times": {"this_property": ["Our DFT code, r²SCAN single point with density of states (18 atoms, 162 k-points, 1,020-point k-mesh for the density of states, spin-polarised): 3.2 min on 16 vCPUs (AMD EPYC)."]}}